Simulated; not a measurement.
{"formula": "Na3Sc3GeO8", "space_group": "R-3m", "property": "relaxed structure and formation energy", "method": {"name": "r²SCAN", "program": "dft", "known_error": "On oxides and halides in our tests, it missed measured formation enthalpies by 0.07 eV per atom and volumes by 1% on average. Its competing phases and elements may have used any of our builds. Put on one zero, their energies agreed within 0.13 meV per atom in nine of ten, but about one magnetic run in fifty ended in another state."}, "notes": ["A learned potential took the relaxation's first steps, and DFT finished it. No distortion of lower symmetry was looked for, except any that an order of spins or orbitals brings, so the crystal may be unstable against one.", "The hull is built from a list of measured and predicted phases of these elements, in the same method. Most of those were relaxed by a learned potential and then loosely by DFT, which in a few left the potential's cell as it was.", "In our tests the cohesive energies of 22 transition metals missed by 0.4 eV per atom on average, and a compound carries its elements' errors in proportion.", "A label such as O1 counts that element's sites, in the structure's order.", "The formation energy is relative to bcc Na, hcp Sc (ferromagnetic in r²SCAN, unlike the real metal; the moments lower that metal by about 40 meV per Sc atom), diamond Ge and O₂ molecules.", "Our list of phases has no other structure of this formula, so none was compared.", "The gap in r²SCAN is typically 20 to 30% too narrow, by our tests."], "values": {"formation_energy_eV_per_atom": -2.845, "energy_above_hull_meV_per_atom": 51, "cohesive_energy_eV_per_atom": 5.64, "band_gap_eV": 3.5, "gap_is_direct": false, "least_direct_gap_eV": 3.53, "density_g_per_cm3": 3.72, "volume_Å3_per_atom": 12.02, "magnetic_order": "none", "dimensions_of_bonding": 3, "is_polar": false, "nearest_neighbours_Å": {"Ge–O": 1.94, "Sc–O": 2.09, "Na–O": 2.4}, "neighbours": {"Na": "6 O (4 at 2.40 and 2 at 2.42 Å) [NaO₆ octahedron, angles 72 to 108°]", "Sc": "6 O (2 at 2.09 and 4 at 2.14 Å) [ScO₆ octahedron, angles 77 to 103°]", "Ge": "6 O at 1.94 Å [GeO₆ octahedron, angles 86 to 94°]", "O1": "3 Sc at 2.09 Å and 3 Na at 2.42 Å", "O2": "1 Ge at 1.94 Å, 2 Sc at 2.14 Å and 2 Na at 2.40 Å"}, "shortest_distances_of_other_pairs_Å": {"Na–Na": 3.1, "Sc–Sc": 3.1, "Sc–Ge": 3.1, "Na–Sc": 3.25, "Na–Ge": 3.25}, "lowest_mixture_of_other_formulas": [{"formula": "Na2GeO3", "space_group": "Cmc2_1", "share_of_atoms": 0.4, "formation_energy_eV_per_atom": -1.948, "structure_is_from": "the Materials Project"}, {"formula": "Sc2O3", "space_group": "Ia-3", "share_of_atoms": 0.333, "formation_energy_eV_per_atom": -3.857, "structure_is_from": "the Materials Project"}, {"formula": "NaScO2", "space_group": "R-3m", "share_of_atoms": 0.267, "formation_energy_eV_per_atom": -3.114, "structure_is_from": "the Materials Project"}], "energy_above_that_mixture_meV_per_atom": 51}, "structure": {"cell": {"a": 6.191, "c": 16.297}, "sites": [["Na", "9d", 0.5, 0, 0.5], ["Sc", "9e", 0.5, 0, 0], ["Ge", "3a", 0, 0, 0], ["O", "6c", 0, 0, 0.2669], ["O", "18h", 0.1524, 0.8476, 0.0639]], "relaxed_in": "r²SCAN", "before_relaxation": {"source": "a calculated one from the Alexandria database", "space_group": "R-3m", "cell": {"a": 6.253, "c": 16.568}, "sites": [["Na", "9d", 0.5, 0, 0.5], ["Sc", "9e", 0.5, 0, 0], ["Ge", "3a", 0, 0, 0], ["O", "6c", 0, 0, 0.2676], ["O", "18h", 0.1534, 0.8466, 0.0638]]}}, "notes_on_the_results": {"notes": ["Through its 6 O, Na shares edges with 4 Na, 4 Sc and 2 Ge, and corners with 6 Sc. Through its 6 O, Sc shares edges with 4 Na, 4 Sc and 2 Ge, and corners with 6 Na. Through its 6 O, Ge shares edges with 6 Na and 6 Sc.", "No moments survive from a start with parallel spins.", "The band gap is indirect, from a point near k = (0.25, 0.25, 0) to Γ. The least direct gap lies at Γ. Here k is in the reciprocal axes of the conventional cell."]}, "run_times": {"relaxation_and_ground_state": ["The learned potential PET-MAD, first guess at the structure, which DFT may not use (15 atoms): 13 s on 4 vCPUs (Intel Xeon).", "r²SCAN single point, 2 runs (15 atoms): 15 s (6×6×6 k-mesh) and 25 s (4×4×4 k-mesh, spin-polarised) on 4 vCPUs (Intel Xeon).", "r²SCAN relaxation (15 atoms, 4×4×4 k-mesh, 5 steps): 12 s on 4 vCPUs (Intel Xeon).", "r²SCAN single point with band energies, 3 runs (15 atoms, 4×4×4 k-mesh): from 9 s (bands at 8 k-points) to 17 s (bands at 61 k-points) on 4 vCPUs (Intel Xeon), summing to 38 s.", "Together these used 6.9 vCPU-minutes."]}}